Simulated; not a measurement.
{"formula": "C9H14N3O10S3Sm", "space_group": "P-1", "property": "Bader charges", "method": {"name": "r²SCAN+rVV10, with Bader's analysis of the density", "program": "our DFT code", "known_error": "In our tests on ten compounds of lanthanides with 4f in the core, our DFT code's charge on the lanthanide was 0.03 to 0.08 e higher than VASP's, and no other element's differed by more."}, "notes": ["Sites are numbered by element in the order of the structure's list, and are given only where an element's atoms differ by 0.05 e or more.", "A Bader charge is not an oxidation state: in a salt it's usually smaller, and in an alloy it also counts how the atoms share the space.", "Our own script averages the atoms' charges, and gives any maximum of the density on a bond between two like atoms of a non-metal or metalloid to those atoms.", "The remaining notes are on the crystal's structure and ground state.", "Sm is calculated as trivalent, with its 4f electrons held in the core, so their moment and levels are left out. Its PAW file is pslibrary's, regenerated with an added f projector that was set by agreement with VASP.", "Sm's empty 4f level may really lie below the conduction band, and narrow the gap.", "The gap in r²SCAN+rVV10 is usually too narrow, unless a real 4f level lies inside it."], "values": {"mean_charges_e": {"N": -1.27, "H": 0.41, "Sm": 2.33, "C": 0.87, "O": -1.27, "S": 0.21}, "charges_of_unlike_sites_e": {"H1": 0.12, "H2": 0.6, "H3": 0.63, "H4": 0.12, "H5": 0.6, "H6": 0.63, "H7": 0.65, "H8": 0.13, "H9": 0.12, "H10": 0.64, "H11": 0.61, "H12": 0.62, "H13": 0.09, "H14": 0.16, "C1": -0.13, "C2": 1.05, "C3": 1.01, "C4": 1.77, "C5": 1.02, "C6": -0.13, "C7": 1.71, "C8": -0.15, "C9": 1.72, "O1": -1.23, "O2": -1.3, "O3": -1.29, "O4": -1.28, "O5": -1.24, "O6": -1.25, "O7": -1.28, "O8": -1.31, "O9": -1.28, "O10": -1.28, "S1": 0.25, "S2": 0.16, "S3": 0.23}, "mean_basin_volumes_Å3": {"N": 14.9, "H": 3.4, "Sm": 14.4, "C": 6.6, "O": 16.2, "S": 25.2}}, "structure": {"cell": {"a": 8.259, "b": 8.904, "c": 11.533, "alpha": 100.28, "beta": 99.21, "gamma": 95.28}, "sites": [["N", "2i", 0.1161, 0.0482, 0.3215], ["N", "2i", 0.1127, 0.8877, 0.5872], ["N", "2i", 0.1224, 0.1361, 0.7064], ["H", "2i", -0.0073, 0.4203, 0.728], ["H", "2i", -0.0005, 0.7932, 0.9728], ["H", "2i", 0.0713, 0.2502, 0.1618], ["H", "2i", 0.0844, 0.5159, 0.1416], ["H", "2i", 0.2171, 0.7395, 0.495], ["H", "2i", 0.2028, 0.0848, 0.098], ["H", "2i", 0.2124, 0.8397, 0.874], ["H", "2i", 0.3639, 0.2115, 0.433], ["H", "2i", 0.354, 0.3243, 0.6783], ["H", "2i", 0.3633, 0.9578, 0.8594], ["H", "2i", 0.3431, 0.6502, 0.5534], ["H", "2i", 0.3322, -0.0096, 0.0417], ["H", "2i", 0.4087, 0.4065, 0.5026], ["H", "2i", 0.4389, 0.7046, 0.3308], ["Sm", "2i", 0.4743, 0.33, 0.0866], ["C", "2i", -0.0103, 0.4002, 0.8182], ["C", "2i", 0.0299, 0.9093, 0.2786], ["C", "2i", 0.0379, 0.1453, 0.3879], ["C", "2i", 0.164, 0.4315, 0.8916], ["C", "2i", 0.1883, 0.0279, 0.6398], ["C", "2i", 0.3325, 0.3267, 0.4269], ["C", "2i", 0.3763, 0.361, 0.3121], ["C", "2i", 0.4504, 0.2523, 0.7], ["C", "2i", 0.4843, 0.2666, 0.8337], ["O", "2i", 0.0046, 0.828, 0.898], ["O", "2i", 0.2082, 0.351, 0.9675], ["O", "2i", 0.2496, 0.5446, 0.8705], ["O", "2i", 0.2686, 0.3638, 0.2221], ["O", "2i", 0.29, 0.6625, 0.4743], ["O", "2i", 0.3201, 0.0852, 0.0948], ["O", "2i", 0.3337, 0.8615, 0.8851], ["O", "2i", 0.4604, 0.5996, 0.1043], ["O", "2i", 0.4575, 0.1568, 0.8849], ["O", "2i", 0.4708, 0.6209, 0.6928], ["S", "2i", 0.1228, 0.3349, 0.4471], ["S", "2i", 0.1309, 0.7816, 0.1905], ["S", "2i", 0.3905, 0.06, 0.6171]], "relaxed_in": "r²SCAN+rVV10", "starting_structure": "a measured one from the Crystallography Open Database"}, "ground_state": {"method": "r²SCAN+rVV10", "program": "our DFT code", "energy_above_hull_meV_per_atom": 144, "magnetic_order_without_4f_moments": "none"}, "run_times": {"this_property": ["Our DFT code, r²SCAN+rVV10 single point with Bader charges (80 atoms, 60 k-points): 89 s on 16 vCPUs (AMD EPYC)."]}}